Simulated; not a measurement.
{"formula": "Hf4AuAlC2", "space_group": "P-6m2", "property": "optical response and colour of a metal", "method": {"name": "r²SCAN", "program": "dft", "known_error": "In our tests on 21 metals, its reflectance near 633 nm missed the measured one by 4 percentage points in the median, but by 19 to 28 in copper, TiN and AuAl₂, and in an earlier test by 38 in VN."}, "notes": ["The spectrum is that of independent particles, without local fields or spin–orbit coupling. The free electrons' damping isn't calculated, but taken as 0.1 eV. The transitions between bands are smeared by 0.1 eV, and their lifetimes, which would smooth peaks and dips, are left out.", "A reflectance is a flat surface's at normal incidence, and the colour is that of its mirror reflection in daylight. They and ε are means over polarisations. The film is free-standing and has that mean ε, and the sunlight is AM1.5G. The sphere is far smaller than the wavelength, and a value for a range is a mean over photon energy. The dip is the lowest clear local minimum from 390 to 750 nm, and its place is only rough.", "The lowest plasmon is taken as the first energy at which ε₁ rises through zero with an ε₂ under 2, or under 5 if that zero is sharp. The strongest peak of energy loss can lie far higher. Over 8 eV ε₁ often grazes zero, so the plasmon can be many eV wide, and another zero could have counted. Its energy hasn't been tested against measurement."], "values": {"unscreened_plasma_energy_of_free_electrons_eV": 4.13, "least_unscreened_plasma_energy_over_polarisations_eV": 2.53, "polarisation_of_plasmon_and_onset": "across c", "lowest_plasmon_eV": 16.54, "interband_onset_eV": null, "reflectance_percent": {"450 nm": 38, "550 nm": 43, "633 nm": 46, "650 nm": 48}, "permittivity_at_633_nm": {"ε1": 0.79, "ε2": 12}, "dip_in_reflectance": {"wavelength_nm": 460, "reflectance_percent": 37}, "interband_ε2": {"0.5 eV": 34, "0.75 eV": 31, "1 eV": 33, "1.25 eV": 18, "1.5 eV": 19, "2 eV": 11, "3 eV": 12, "5 eV": 8.2}, "colour_CIELAB": {"L*": 72, "a*": -1, "b*": 5, "C*": 5}, "sunlight_absorbed_by_an_opaque_piece_percent": 47, "daylight_through_a_10_nm_film_percent": 34, "width_of_hyperbolic_range_eV": 0.0, "absorption_of_a_small_sphere_in_water_um2_per_um3": {"400 to 700 nm": 17, "700 to 1350 nm": 6.6}, "mean_interband_ε2_from_800_to_2500_nm": 26}, "structure": {"cell": {"a": 3.27, "c": 14.208}, "sites": [["Hf", "2g", 0, 0, 0.3365], ["Hf", "2h", "1/3", "2/3", 0.1581], ["Au", "1a", 0, 0, 0], ["Al", "1d", "1/3", "2/3", 0.5], ["C", "2i", "2/3", "1/3", 0.2482]], "relaxed_in": "r²SCAN", "starting_structure": "a calculated one from the Open Quantum Materials Database"}, "ground_state": {"method": "r²SCAN", "program": "dft", "energy_above_hull_meV_per_atom": 65, "magnetic_order": "none"}, "notes_on_the_results": {"notes": ["The free electrons' plasma energy is 4.13 eV (4.7 across c and 2.5 along c). The plasmon is given for light polarised across c, where the crystal conducts best. That polarisation's ε₁ first rises through zero at 1.42 eV, but with an ε₂ of 18 that is too damped to count as a plasmon. The lowest zero that is sharp, or has little loss, is the plasmon at 16.54 eV.", "Up to 8 eV, the mean ε₂ of the transitions between bands has a local peak of 13 at 3.3 eV. For light polarised across c, the ε₂ of the transitions between bands is already over 1 at 0.3 eV, the lowest energy that is looked at, so no onset is given. A clear window, in which it stays under 1 just above the plasmon, is looked for only where the plasmon lies under 5 eV.", "At 633 nm, by axis, ε is −1.9 + 12i across c and 6.3 + 12i along c. Depending on the polarisation, it reflects 48% across c and 40% along c, a contrast of 9 points by the unrounded values.", "Between 0.5 and 5 eV, a small sphere of it in water absorbs with its most prominent peak at 2.56 eV, where its cross-section for each volume is 21 μm² per μm³ and ε is 1.1 + 10i for the polarisation that absorbs most. By 5 eV that cross-section has risen further, to 47. The sphere's plasmon needs ε₁ near −3.5 and a small ε₂.", "From 5.13 eV to 6.78 eV, ε₁ is negative for one polarisation and positive for another, and that is the widest of several such stretches. But to count as hyperbolic it has to be larger in size than ε₂ in both, and no such range is 0.05 eV wide. Within that stretch it comes nearest at 6.08 eV, where ε is −1.7 + 6.2i across c and 2.9 + 9.9i along c."]}, "run_times": {"this_property": ["r²SCAN single point with independent-particle optics (8 atoms, 507 k-points, 128 bands, k·p interpolation between the k-points): 75 s on 4 vCPUs (AMD EPYC)."]}}